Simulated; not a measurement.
{"formula": "Na2Mg2FeH8", "space_group": "Pbam", "property": "band gap under pressure", "method": {"name": "r²SCAN, from cells of slightly less and more volume with the shape and atoms relaxed, at 0 K", "program": "dft", "known_error": "In our tests of r²SCAN on nine mostly stiff crystals without moments, the gap's dE/d ln V was on average 1.0 eV from the measured one and its dE/dP 7 meV per GPa, though a soft crystal's error per GPa can be many times that."}, "notes": ["The remaining notes are on the crystal's structure and ground state.", "The gap in r²SCAN is typically 20 to 30% too narrow, by our tests."], "caution": "Some of these results are doubtful; see the notes after them.", "structure": {"cell": {"a": 5.243, "b": 10.894, "c": 4.435}, "sites": [["Na", "4g", 0.0007, 0.3598, 0], ["Mg", "4h", 0.0371, 0.129, 0.5], ["Fe", "2a", 0, 0, 0], ["H", "4g", 0.0336, 0.1454, 0], ["H", "4h", 0.1449, 0.7191, 0.5], ["H", "8i", 0.216, 0.9882, 0.2436]], "relaxed_in": "r²SCAN", "starting_structure": "a calculated one from the Materials Cloud three-dimensional crystals database, as copied in the data set Massive Atomic Diversity"}, "values": {"gap_slope_with_pressure_meV_per_GPa": 35.9, "gap_slope_with_log_volume_eV": -1.57, "least_direct_gap_slope_with_log_volume_eV": null, "hydrostatic_bulk_modulus_GPa": 43.9}, "ground_state": {"method": "r²SCAN", "program": "dft", "energy_above_hull_meV_per_atom": 0, "band_gap_eV": 2.36, "magnetic_order": "none"}, "notes_on_the_results": {"notes": ["With 2% less and more volume (steps of 0.02 in ln V), and the shape and atoms relaxed, the pressure changes by +0.91 and −0.85 GPa, which is a bulk modulus of 43.9 GPa. Each 1% of volume changes a by 0.46%, b by 0.33% and c by 0.21%.", "The r²SCAN gap changes by +32 meV when squeezed and by −30 meV when stretched, so dE/d ln V is −1.57 eV and dE/dP is 35.9 meV per GPa.", "The least direct gap changes by +23 meV when squeezed and by −35 meV when stretched. Those make no single slope. The squeezed side alone gives a dE/d ln V of −1.17 eV and the stretched side −1.77, and neither counts as a result."]}, "run_times": {"this_property": ["r²SCAN relaxation in a fixed cell, 6 runs (26 atoms, 168 k-points): from 10 s (3 steps) to 32 s (4 steps) on 16 vCPUs (AMD EPYC), summing to 95 s.", "r²SCAN single point with band energies, 3 runs (26 atoms, 48 k-points, bands at 37 k-points): 6 to 8 s each on 16 vCPUs (AMD EPYC), summing to 22 s.", "Together these used 31 vCPU-minutes."]}}